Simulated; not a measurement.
{"formula": "LaY2", "space_group": "C2/m", "property": "Bader charges", "method": {"name": "r²SCAN, with Bader's analysis of the density", "program": "our DFT code", "known_error": "In our tests on over 100 crystals, our DFT code's and VASP's mean charges of an element differed by 0.01 e in the median, and by about 0.3 e at most, in perchlorates, where our DFT code's match a calculation with all the electrons."}, "notes": ["Sites are numbered by element in the order of the structure's list, and are given only where an element's atoms differ by 0.05 e or more.", "A Bader charge is not an oxidation state: in a salt it's usually smaller, and in an alloy it also counts how the atoms share the space.", "Our own script averages the atoms' charges, and gives any maximum of the density on a bond between two like atoms of a non-metal or metalloid to those atoms.", "Electrons between the atoms, as in an electride, count as an atom's unless the density has a maximum there.", "The remaining notes are on the crystal's structure and ground state.", "r²SCAN can give a metal moments that are too large, or that the real one lacks, and can choose the wrong order."], "structure": {"cell": {"a": 13.443, "b": 3.709, "c": 8.767, "beta": 103.04}, "sites": [["La", "4i", 0.0197, 0, 0.3054], ["Y", "4i", 0.2953, 0, 0.3578], ["Y", "4i", 0.3604, 0, 0.9725]], "relaxed_in": "r²SCAN", "starting_structure": "a calculated one from the Alexandria database"}, "values": {"mean_charges_e": {"La": -0.01, "Y": 0.11}, "charges_of_unlike_sites_e": {"Y1": 0.16, "Y2": 0.06}, "mean_basin_volumes_Å3": {"La": 37.7, "Y": 33.3}, "electrons_outside_the_atoms_per_formula_unit": 0.21}, "ground_state": {"method": "r²SCAN", "program": "our DFT code", "energy_above_hull_meV_per_atom": 25, "magnetic_order": "antiferromagnetic"}, "notes_on_the_results": {"notes": ["The density has maxima away from the nuclei, whose 0.21 electrons per formula unit belong to no atom."]}, "run_times": {"this_property": ["Our DFT code, r²SCAN single point with Bader charges (12 atoms, 240 k-points, spin-polarised): 1.8 min on 16 vCPUs (Intel Xeon)."]}}